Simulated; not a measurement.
{"formula": "Sr3CoTi2O9", "space_group": "P-3m1", "property": "phonon spectrum", "method": {"name": "harmonic phonons by finite displacements in r²SCAN+U", "program": "The DFT code for the forces and phonopy 4.13 for the interpolation, with our own scripts for the force constants and sums", "known_error": "In our tests of r²SCAN on magnetic insulators, mostly with a U, the highest optical frequency at Γ, without any longitudinal shift, was typically 1% from the measured one and at worst 35% (17 crystals), and the entropy, which lacks the spins' part, up to 22% too low (4)."}, "notes": ["The force constants are from frozen waves at 8 distinct wavevectors, on a superlattice that is at least 10 Å across.", "Its magnetic state has less symmetry than its space group, as has any distortion that comes with it, which can split modes, and where it makes two kinds of one named point, the softer is listed.", "The LO–TO splitting is from Born charges and ε∞ found by perturbation theory with PBEsol+U, on the crystal as relaxed in PBEsol+U, with a U of 3.32 eV on Co, so the longitudinal modes and the highest frequency are less sure than the rest.", "The optical frequencies at Γ are without the shift of the longitudinal modes.", "The sums over the modes are given whether or not the crystal survives to each temperature, and leave out anharmonicity, thermal expansion and the spins' part.", "An instability between the calculated wavevectors could be missed, as could a weak one to a uniform strain.", "The Debye temperature is that of a Debye spectrum with the same mean frequency, and can lie far from the usual one, which rests on the sound waves.", "The dispersion's lines are in the reciprocal axes of the conventional cell, and run from Γ up to the wave that doubles the primitive cell. A point with * is interpolated, which is least sure for the lowest branches, and can make a real mode imaginary. At ζ = 0 the longitudinal modes have their shift for that direction. The moments make some equivalent directions unlike. Each line is only one of those, and its indices don't say which.", "The remaining notes are on the crystal's structure and ground state.", "In our tests on oxides, the gap in r²SCAN with a U missed measured ones by 0.5 eV on average, and was about as often too wide as too narrow.", "r²SCAN+U can choose the wrong magnetic order, or give one to a crystal that really has none."], "caution": "Some of these results are doubtful; see the notes after them.", "structure": {"cell": {"a": 5.451, "c": 6.68}, "sites": [["Sr", "1a", 0, 0, 0], ["Sr", "2d", "1/3", "2/3", 0.3374], ["Co", "1b", 0, 0, 0.5], ["Ti", "2d", "1/3", "2/3", 0.829], ["O", "3e", 0.5, 0, 0], ["O", "6i", 0.1631, 0.8369, 0.6624]], "relaxed_in": "r²SCAN+U (U = 2.3 eV on Co and 1.4 eV on Ti)", "starting_structure": "a calculated one from the Alexandria database"}, "values": {"has_imaginary_modes": false, "highest_frequency_cm-1": 832, "optical_frequencies_at_gamma_cm-1": [119, 132, 132, 132, 133, 133, 154, 157, 157, 160, 160, 167, 167, 168, 172, 221, 229, 233, 291, 291, 304, 349, 353, 364, 372, 384, 395, 396, 406, 428, 431, 464, 465, 475, 486, 519, 521, 536, 539, 544, 763, 825], "highest_longitudinal_frequency_at_gamma_cm-1": 831, "frequencies_at_zone_boundary_cm-1": {"A": [63, 66, 66, 87, 87, 97, 98, 122, 140, 149, 149, 149, 169, 177, 186, 187, 210, 217, 224, 229, 245, 270, 322, 323, 327, 340, 353, 359, 414, 426, 426, 433, 436, 439, 469, 472, 479, 485, 527, 528, 535, 541, 748, 758, 832], "M": [101, 104, 108, 109, 119, 123, 123, 125, 126, 144, 194, 195, 197, 197, 205, 217, 225, 243, 256, 259, 287, 294, 296, 326, 334, 339, 346, 350, 360, 379, 392, 443, 447, 452, 456, 465, 497, 497, 509, 519, 529, 538, 732, 782, 789], "L": [111, 115, 115, 118, 121, 123, 124, 136, 162, 167, 168, 175, 182, 206, 213, 217, 232, 236, 248, 257, 282, 304, 317, 322, 322, 324, 343, 354, 357, 378, 400, 405, 423, 467, 479, 483, 491, 493, 509, 523, 530, 541, 715, 761, 805]}, "dispersion_cm-1": {"(ζ, 0, 0)": {"ζ = 0": [0, 0, 0, 119, 132, 132, 132, 133, 134, 154, 157, 160, 161, 167, 167, 168, 172, 177, 223, 233, 290, 291, 304, 349, 353, 364, 372, 378, 388, 396, 406, 428, 431, 450, 464, 465, 475, 486, 519, 521, 537, 544, 712, 763, 825], "ζ = 1/4*": [72, 76, 116, 117, 118, 127, 129, 131, 133, 136, 170, 172, 182, 191, 194, 195, 212, 218, 228, 231, 280, 298, 309, 316, 327, 347, 356, 368, 387, 405, 408, 423, 432, 454, 466, 470, 483, 493, 512, 519, 534, 542, 728, 760, 812], "ζ = 1/2": [101, 104, 108, 109, 119, 123, 123, 125, 126, 144, 194, 195, 197, 197, 205, 217, 225, 243, 256, 259, 287, 294, 296, 326, 334, 339, 346, 350, 360, 379, 392, 443, 447, 452, 456, 465, 497, 497, 509, 519, 529, 538, 732, 782, 789]}, "(ζ, ζ, 0)": {"ζ = 0": [0, 0, 0, 119, 132, 132, 132, 133, 134, 154, 157, 160, 161, 166, 167, 168, 172, 177, 227, 233, 290, 291, 304, 349, 353, 364, 372, 377, 393, 396, 406, 428, 431, 450, 464, 465, 475, 486, 520, 521, 538, 543, 708, 763, 825], "ζ = 1/3*": [95, 111, 113, 115, 120, 120, 129, 132, 134, 164, 166, 170, 202, 205, 213, 251, 254, 256, 275, 279, 286, 290, 297, 298, 318, 325, 331, 369, 376, 390, 394, 399, 421, 461, 463, 491, 494, 500, 504, 511, 514, 535, 733, 788, 790], "ζ = 1/2": [101, 104, 108, 109, 119, 123, 123, 125, 126, 144, 190, 194, 195, 198, 208, 217, 225, 240, 256, 259, 287, 288, 296, 326, 334, 339, 346, 350, 361, 379, 392, 446, 447, 452, 456, 465, 496, 497, 507, 519, 529, 539, 732, 781, 789]}, "(0, 0, ζ)": {"ζ = 0": [0, 0, 0, 127, 132, 132, 132, 133, 133, 154, 157, 157, 161, 167, 167, 168, 172, 180, 223, 229, 290, 291, 304, 349, 350, 353, 372, 382, 395, 396, 406, 428, 431, 447, 464, 475, 479, 486, 519, 521, 536, 539, 712, 763, 831], "ζ = 1/4*": [53, 54, 94, 102, 106, 108, 116, 116, 124, 144, 145, 145, 165, 167, 183, 186, 188, 216, 217, 223, 284, 297, 301, 310, 344, 351, 368, 370, 403, 409, 416, 435, 437, 446, 460, 473, 482, 485, 524, 525, 536, 540, 727, 764, 832], "ζ = 1/2": [63, 66, 66, 87, 87, 97, 98, 122, 140, 149, 149, 149, 169, 177, 186, 187, 210, 217, 224, 229, 245, 270, 322, 323, 327, 340, 353, 359, 414, 426, 426, 433, 436, 439, 469, 472, 479, 485, 527, 528, 535, 541, 748, 758, 832]}}, "density_of_states": {"bin_width_cm-1": 50, "percent_of_modes": [0, 3, 19, 9, 11, 8, 9, 8, 6, 11, 9, 0, 0, 0, 2, 3, 2]}, "mean_frequency_cm-1": 326, "mean_frequency_by_element_cm-1": {"Sr": 135, "Co": 340, "Ti": 298, "O": 394}, "debye_temperature_of_the_mean_frequency_K": 625, "widest_gap_cm-1": 160, "branch_groups": [{"branches": 42, "range_cm-1": [0, 544], "kinetic_energy_percent": {"O": 58, "Sr": 21, "Ti": 14}}, {"branches": 3, "range_cm-1": [704, 832], "kinetic_energy_percent": {"O": 94}}], "zero_point_energy_meV_per_atom": 60.6, "vibrational_free_energy_meV_per_atom": {"50 K": 60, "100 K": 59, "200 K": 50, "298 K": 32, "600 K": -59, "1000 K": -235}, "vibrational_entropy_J_per_K_mol_atoms": {"50 K": 1.0, "100 K": 4.8, "200 K": 13.4, "298 K": 20.6, "600 K": 36.0, "1000 K": 48.2}, "isochoric_heat_capacity_J_per_K_mol_atoms": {"50 K": 2.9, "100 K": 8.6, "200 K": 16.2, "298 K": 19.9, "600 K": 23.4, "1000 K": 24.4}, "isochoric_specific_heat_at_298_K_J_per_g_K": 0.531, "mean_on_site_force_constant_N_per_m": {"Sr": 108, "Co": 459, "Ti": 297, "O": 176}, "rms_displacement_along_one_axis_at_298_K_Å": {"Sr": 0.076, "Co": 0.048, "Ti": 0.06, "O": 0.083}, "rms_displacement_along_one_axis_at_0_K_Å": {"Sr": 0.039, "Co": 0.032, "Ti": 0.038, "O": 0.058}, "rms_displacement_by_axis_at_298_K_Å": {"Sr": {"c": 0.076, "perpendicular to c": 0.076}, "Co": {"c": 0.048, "perpendicular to c": 0.048}, "Ti": {"c": 0.06, "perpendicular to c": 0.061}, "O": {"c": 0.084, "perpendicular to c": 0.083}}}, "ground_state": {"method": "r²SCAN+U", "program": "dft", "energy_above_hull_meV_per_atom": 24, "magnetic_order": "antiferromagnetic"}, "notes_on_the_results": {"notes": ["The zone's boundary is listed only where a wave doubles the cell. The softest mode there has 99% of its kinetic energy on O. O moves furthest.", "The forces are those of its calculated antiferromagnetic order at 0 K.", "Its d or f orbitals are ordered, and how its modes split depends on which of their states the search found."]}, "run_times": {"this_property": ["r²SCAN+U single point, 232 runs (spin-polarised): from 63 s (30 atoms, 96 k-points) to 4.5 min (60 atoms, 48 k-points) on 16 vCPUs (AMD EPYC), summing to 10 h.", "PBEsol+U single point, 3 runs (30 atoms, spin-polarised): from 19 s (36 k-points) to 41 s (144 k-points) on 16 vCPUs (AMD EPYC), summing to 79 s.", "PBEsol+U search for the lowest filling of the orbitals (30 atoms, 8 k-points, spin-polarised, light settings): 2.2 min on 4 vCPUs (AMD EPYC).", "PBEsol+U relaxation, 2 runs (30 atoms, spin-polarised): 41 s (120 k-points, 2 steps) and 71 s (64 k-points, 7 steps) on 16 vCPUs (AMD EPYC).", "PBEsol+U single point with band energies, 2 runs (30 atoms, 120 k-points, spin-polarised): 59 s (bands at 67 k-points) and 94 s (bands at 239 k-points) on 16 vCPUs (AMD EPYC).", "PBEsol+U DFPT permittivity and Born charges with their ground state (30 atoms, 120 k-points, further k-points of its own for the field's response, spin-polarised): 10 min on 16 vCPUs (AMD EPYC).", "phonopy, phonon spectrum and thermal properties from given force constants (15 atoms): 9 s on 4 vCPUs (AMD EPYC).", "phonopy, phonon density of states from given force constants (15 atoms): 4 s on 4 vCPUs (AMD EPYC).", "phonopy, phonon dispersion from given force constants (15 atoms): 2 s on 4 vCPUs (AMD EPYC).", "Together these used 164 vCPU-hours."]}}